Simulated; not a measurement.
{"formula": "RhAl2", "space_group": "Fd-3m", "property": "plasma frequency and Fermi velocity", "method": {"name": "r²SCAN", "program": "The DFT code and BoltzTraP2 26.3.1", "known_error": "In our tests on 28 metals, its plasma frequencies missed the measured ones by 13% in the median and were mostly too high, most of all in the magnets Fe and FeSn, at 1.7 and 2.6 times the measured."}, "notes": ["BoltzTraP2 interpolated the bands from 165 irreducible k-points. The sums over the Fermi surface are at 300 K, without spin–orbit coupling. The plasma frequency is Drude's, unscreened. All electrons are taken to have one mean free path λ, which isn't calculated. Correlations that make electrons heavier are left out."], "values": {"plasma_frequency_eV": 3.88, "rms_fermi_velocity_1e5_m_per_s": 4.89, "resistivity_times_mean_free_path_1e-16_ohm_m2": 16.4}, "structure": {"origin_choice": 2, "cell": {"a": 11.261}, "sites": [["Rh", "32e", 0.2229, 0.2229, 0.2229], ["Al", "16c", 0, 0, 0], ["Al", "48f", 0.4232, 0.125, 0.125]], "relaxed_in": "r²SCAN", "starting_structure": "a calculated one from the Alexandria database"}, "ground_state": {"method": "r²SCAN", "program": "dft", "energy_above_hull_meV_per_atom": 33, "magnetic_order": "none"}, "notes_on_the_results": {"notes": ["On their own k-mesh, these sums have 0.36 states per eV and atom at the Fermi level."]}, "run_times": {"this_property": ["r²SCAN single point with band energies, 7 runs (24 atoms, 5×5×5 k-mesh): from 6 s (bands at 16 k-points) to 30 s (bands at 320 k-points) on 16 vCPUs (AMD EPYC), summing to 2.0 min.", "BoltzTraP2, band interpolation and Boltzmann transport, 4 runs (24 atoms, 7 bands): from 4 s (72 irreducible k-points) to 5 s (35 irreducible k-points) on 4 vCPUs (AMD EPYC), summing to 18 s.", "Together these used 34 vCPU-minutes."]}}